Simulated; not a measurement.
{"formula": "Sr2Au3Zn4Al", "space_group": "P-4m2", "property": "electric field gradients and quadrupole couplings", "method": {"name": "r²SCAN", "program": "dft", "known_error": "These runs use's own PAW data, which differ from the ground state's."}, "notes": ["The gradients are for atoms at rest. Vzz is the tensor's principal value of largest size. A coupling is the size of eQVzz/h, for the isotope's tabulated quadrupole moment Q (Stone, IAEA, INDC(NDS)-0833, 2021). A site's number counts its element's sites in the structure's order.", "Spin–orbit coupling is left out, which can move the gradients at and beside Au. In our tests it moved some heavy elements' by next to nothing, and Bi's in Bi₂Se₃ by over half."], "caution": "Some of these results are doubtful; see the notes after them.", "structure": {"cell": {"a": 4.311, "c": 11.244}, "sites": [["Sr", "2g", 0, 0.5, 0.2503], ["Au", "1a", 0, 0, 0], ["Au", "2g", 0, 0.5, 0.6343], ["Zn", "1c", 0.5, 0.5, 0.5], ["Zn", "1d", 0, 0, 0.5], ["Zn", "2g", 0, 0.5, 0.8668], ["Al", "1b", 0.5, 0.5, 0]], "relaxed_in": "r²SCAN", "starting_structure": "a calculated one from the Alexandria database"}, "values": {"sites": {"Sr": {"Vzz_1e21_V_per_m2": 2.47, "asymmetry": 0.01, "isotope": "87Sr", "quadrupole_coupling_size_MHz": 18.2, "highest_NQR_line_MHz": 3.04}, "Au1": {"Vzz_1e21_V_per_m2": 5.63, "asymmetry": 0.0, "Vzz_axis": "along c", "isotope": "197Au", "quadrupole_coupling_size_MHz": 74.5, "highest_NQR_line_MHz": 37.2}, "Au2": {"Vzz_1e21_V_per_m2": -12.9, "asymmetry": 0.12, "Vzz_axis": "along c (towards a neighbouring Zn)", "isotope": "197Au", "quadrupole_coupling_size_MHz": 171, "highest_NQR_line_MHz": 85.5}, "Zn1": {"Vzz_1e21_V_per_m2": null}, "Zn2": {"Vzz_1e21_V_per_m2": null}, "Zn3": {"Vzz_1e21_V_per_m2": -1.74, "asymmetry": 0.46, "isotope": "67Zn", "quadrupole_coupling_size_MHz": 5.14, "highest_NQR_line_MHz": 1.48}, "Al": {"Vzz_1e21_V_per_m2": -1.67, "asymmetry": 0.0, "isotope": "27Al", "quadrupole_coupling_size_MHz": 5.94, "highest_NQR_line_MHz": 1.78}}}, "ground_state": {"method": "r²SCAN", "program": "dft", "energy_above_hull_meV_per_atom": 39, "magnetic_order": "none"}, "notes_on_the_results": {"notes": ["In 10²¹ V/m², Vzz comes out as +0.04 (asymmetry 0.00) at Zn1 and −0.32 (asymmetry 0.00) at Zn2. That isn't given as a value, since it changes much with the k-points.", "By Löwdin's projections in the DFT code, Au1's d orbitals hold 9.69 electrons, and dxy + dx²−y² − (dxz + dyz)/2 − dz² is −0.02, with z along the axis of Vzz; Au2's d orbitals hold 9.74 electrons, and dxy + dx²−y² − (dxz + dyz)/2 − dz² is 0.00, with z along the axis of Vzz. These counts move charge from anions to cations, so they compare only between sites with like neighbours, and to about 0.03 electron. A positive imbalance makes Vzz more positive, but uneven p orbitals, which aren't counted, often outweigh it.", "The gradient at Au1 and Au2 is less sure than the known error says. Those of linear gold(I) were 11 to 38% too small, and those of square-planar gold(III) up to 1.9 mm/s off, most of all where the measured one is near zero.", "At Sr, Zn3 and Al, a coarser mesh of k-points may change the gradient by up to a quarter, or by 0.04 × 10²¹ V/m² where it is small."]}, "run_times": {"this_property": ["r²SCAN single point with electric field gradients (10 atoms, 1,960 k-points): 2.2 min on 4 vCPUs (Intel Xeon).", "r²SCAN single point with electric field gradients on a coarser k-mesh as a check (10 atoms, 968 k-points): 1.8 min on 4 vCPUs (Intel Xeon).", "r²SCAN single point (10 atoms, 384 k-points): 39 s on 4 vCPUs (AMD EPYC).", "Together these used 18 vCPU-minutes."]}}